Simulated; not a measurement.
{"formula": "Ba5Si2As", "space_group": "I4/mcm", "property": "Bader charges", "method": {"name": "r²SCAN, with Bader's analysis of the density", "program": "our DFT code", "known_error": "In our tests on over 100 crystals, our DFT code's and VASP's mean charges of an element differed by 0.01 e in the median, and by about 0.3 e at most, in perchlorates, where our DFT code's match a calculation with all the electrons."}, "notes": ["Sites are numbered by element in the order of the structure's list, and are given only where an element's atoms differ by 0.05 e or more.", "A Bader charge is not an oxidation state: in a salt it's usually smaller, and in an alloy it also counts how the atoms share the space.", "Our own script averages the atoms' charges, and gives any maximum of the density on a bond between two like atoms of a non-metal or metalloid to those atoms.", "Electrons between the atoms, as in an electride, count as an atom's unless the density has a maximum there.", "The remaining notes are on the crystal's structure and ground state.", "r²SCAN can give a metal moments that are too large, or that the real one lacks, and can choose the wrong order."], "caution": "The crystal's structure or ground state is in some doubt; see the notes after the results.", "values": {"mean_charges_e": {"Ba": 1.09, "Si": -1.65, "As": -1.95}, "charges_of_unlike_sites_e": {"Ba1": 1.15, "Ba2": 1.07}, "mean_basin_volumes_Å3": {"Ba": 32.8, "Si": 39.1, "As": 48.7}, "electrons_outside_the_atoms_per_formula_unit": 0.17}, "structure": {"cell": {"a": 8.606, "c": 15.913}, "sites": [["Ba", "4c", 0, 0, 0], ["Ba", "16l", 0.1778, 0.6778, 0.1443], ["Si", "8h", 0.3977, 0.8977, 0], ["As", "4a", 0, 0, 0.25]], "relaxed_in": "r²SCAN", "starting_structure": "a calculated one from the Alexandria database"}, "ground_state": {"method": "r²SCAN", "program": "our DFT code", "energy_above_hull_meV_per_atom": 22, "magnetic_order": "ferromagnetic", "kind_of_order_is_decided_in_this_method": false}, "notes_on_the_results": {"notes": ["The density has maxima away from the nuclei, whose 0.17 electrons per formula unit belong to no atom.", "The remaining notes are on the crystal's structure and ground state.", "The magnetic order is undecided, since a rougher run with opposed spins, which are slight within the atomic spheres, ended near or below parallel spins and wasn't followed up."]}, "run_times": {"this_property": ["Our DFT code, r²SCAN single point with Bader charges (16 atoms, 75 k-points, spin-polarised): 25 s on 16 vCPUs (Intel Xeon)."]}}